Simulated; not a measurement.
{"material": "P4/mmm CoPt(100) on Pnma TiSi(001)", "family": "joints between two conductors", "design": {"substrate": "TiSi", "film": "CoPt", "fit": 1}, "method": "One abrupt interface between two stoichiometric slabs in vacuum, at 0 K, with the film strained to the substrate. Indices are on the axes of each space group's standard setting. Each crystal was relaxed beforehand in r²SCAN+rVV10 in VASP. The learned potential PET-MAD ranked its faces and endings, and with D3 chose the arrangement, and but for magnetic metals and some other magnets set the film's thinning and inner displacements and each slab's far face, which DFT holds as they are. r²SCAN+rVV10 in our DFT code (PAW, 480 eV, dipole correction) relaxed up to 6 Å on each side of the interface, and the same atoms of each slab alone, for up to three pairs of endings. The values are those of the pair with the highest work of separation less the cost of its two cuts, which is the potential's less what the bare slabs gain in DFT.", "check_against_measurements": {"summary": "The works were compared with published values for 30 pairs. The 6 pairs of solid elements, whose values rest on estimated surface energies, were 0.27 J/m² off (root mean square), but the 24 of a metal on a carbide, nitride or boride, mostly measured as liquid drops and then raised by 28% (the median by which the solid metals' calculated surface energies exceed their liquids' measured surface tensions), were 1.3 J/m² too high on average, and their differences hardly beat predicting none (1.15 against 1.26 J/m²). The work functions of 41 faces, nearly all of elements, were 0.31 eV off, and 0.11 eV too low on average. Works between other compounds, and the distance, are unchecked. About a fifth of the library was added after this comparison: most of its magnets, ordered alloys and semimetals, every crystal of over 24 atoms, and those with Pr, Nd or a noble gas.", "properties": {"work of separation": {"bar": "missed, with an error in a change of 1.18 J/m², against a bar of 0.45 and 1.44 for predicting no change", "least_change_taken_as_resolved": "1.45 J/m²"}, "contact potential": {"bar": "missed, with an error in a change of 0.41 eV, against a bar of 0.30 and 0.82 for predicting no change", "least_change_taken_as_resolved": "0.45 eV"}}}, "warnings": ["Nothing tests how far the two crystals would react in time, or whether this interface could be grown. Other faces, endings or oxygen contents can give very different values."], "substrate": {"formula": "TiSi", "space_group": "Pnma", "lattice_lengths_A": [6.5, 3.627, 4.988], "face": "(001)", "cells_in_the_ending": 1, "outer_planes_before_relaxing": "TiSi, TiSi at 1.2 Å, TiSi at 2.5 Å", "on_the_relaxed_bare_face": "each element's outermost atom lies at a depth of 0.0 Å for Si and 0.1 Å for Ti", "bare_work_function_eV": 3.98}, "film": {"formula": "CoPt", "space_group": "P4/mmm", "lattice_lengths_A": [2.672, 2.672, 3.711], "face": "(100)", "cells_in_the_ending": 1, "outer_planes_before_relaxing": "Pt, Co at 1.3 Å, Pt at 2.7 Å", "on_the_relaxed_bare_face": "each element's outermost atom lies at a depth of 0.0 Å for Pt and 1.3 Å for Co", "note": "The lattice lengths are the unstrained crystal's, and the bare levels the strained film's.", "bare_work_function_eV": 4.8}, "fit": "5 cells of CoPt(100) on 2 of TiSi(001), with [001] along [010], in 47.1 Å² and 90 atoms; the film is strained by −2.3% and −2.7% in the plane and +2.7% along its normal", "values": {"work_of_separation_J_per_m2": 4.15, "shortest_distance_across_A": 2.23, "contact_potential_eV": 0.82}, "standard_errors": {"work_of_separation_J_per_m2": 0.39, "contact_potential_eV": 0.21, "shortest_distance_across_A": 0.06}, "definitions": {"work_of_separation_J_per_m2": "The energy to part the interface into two relaxed slabs, with the film still strained.", "shortest_distance_across_A": "The shortest distance between an atom of the substrate and one of the film.", "contact_potential_eV": "The film's work function less the substrate's, on the bare faces that join.", "standard_errors": "Rough allowances for tied endings, a field in a slab, charge in r²SCAN's bands or a semimetal's gap on the k-mesh. They aren't statistical, and leave out the method's own error."}, "search": ["the learned potential PET-MAD, with D3's dispersion, relaxed 32 placings of 2 pairs of endings, and has a work of separation of 4.44 J/m² for this one", "TiSi ends, before relaxing and in one cell of its face, in TiSi, TiSi at 1.2 Å, TiSi at 2.5 Å", "CoPt ends, before relaxing and in one cell of its face, in Pt, Co at 1.3 Å, Pt at 2.7 Å", "CoPt's (100) is (110) on the fcc-like axes that are often used for it", "the potential has no spin, and was given Ni in place of Co", "in the search, ferromagnetic CoPt kept its bulk's structure throughout"], "other_endings": ["in the same DFT with CoPt ending in Co, Pt at 1.3 Å, Co at 2.7 Å, which ranks 0.64 J/m² behind: contact potential +0.41 eV and work of separation 3.37 J/m², with a bare work function of 4.38 eV for CoPt and Co–Si nearest across (its joined cell's furthest atom, of Co, moved 0.39 Å)", "another pair of endings ties with the first, in this ranking or in the potential's alone, so its values could have come first"], "bonding": "shortest distance across 2.23 Å (Pt–Si, the film's atom first); contacts within 1.17 times their covalent radii and 0.7 Å of both atoms' shortest: Pt–Si 12.7 per nm² at 2.23–2.50 Å, Pt–Ti 21.2 per nm² at 2.61–3.06 Å, Co–Ti 4.2 per nm² at 2.95–3.03 Å", "structure": {"cell_A": [[3.627, 0.0, 0.0], [0.0, 13.0, 0.0], [0.0, 0.0, 38.4]], "symbols": "Ti Si Si Ti Ti Si Si Ti Ti Si Si Ti Ti Si Si Ti Ti Si Si Ti Ti Si Si Ti Ti Si Si Ti Ti Si Si Ti Ti Si Si Ti Ti Si Si Ti Co Pt Co Pt Co Pt Co Pt Co Pt Co Pt Co Pt Co Pt Co Pt Co Pt Co Pt Co Pt Co Pt Co Pt Co Pt Co Pt Co Pt Co Pt Co Pt Co Pt Co Pt Co Pt Co Pt Co Pt Co Pt", "substrate_atoms": 40, "positions_from_the_learned_potential_A": [[0.9, 1.91, 6.77], [2.72, 0.22, 6.67], [2.72, 3.55, 7.6], [0.9, 5.38, 7.83], [2.72, 1.16, 9.12], [0.91, 2.98, 9.15], [0.91, 6.21, 10.23], [2.72, 4.4, 10.28], [0.91, 2.11, 11.57], [2.72, 0.29, 11.65], [2.72, 3.54, 12.7], [0.91, 5.39, 12.83], [2.72, 1.15, 14.03], [0.91, 2.97, 14.1], [0.91, 6.26, 15.35], [2.72, 4.5, 15.14], [0.91, 2.01, 16.42], [2.72, 0.35, 16.62], [2.72, 3.36, 17.22], [0.91, 5.05, 17.86], [0.9, 8.41, 6.77], [2.72, 6.72, 6.67], [2.72, 10.05, 7.6], [0.9, 11.88, 7.83], [2.72, 7.66, 9.12], [0.91, 9.48, 9.15], [0.91, 12.71, 10.23], [2.72, 10.9, 10.28], [0.91, 8.61, 11.57], [2.72, 6.79, 11.65], [2.72, 10.04, 12.7], [0.91, 11.83, 12.76], [2.72, 7.64, 14.12], [0.91, 9.43, 14.18], [0.91, 12.73, 15.15], [2.72, 10.94, 15.19], [0.91, 8.58, 16.72], [2.72, 6.74, 16.92], [2.72, 10.12, 17.49], [0.91, 12.03, 17.75], [0.91, 12.71, 31.73], [2.72, 1.01, 30.36], [0.91, 12.71, 28.98], [2.72, 1.01, 27.61], [0.91, 12.71, 26.24], [2.72, 1.01, 24.87], [0.91, 12.71, 23.49], [2.72, 1.01, 22.12], [0.91, 12.71, 20.75], [2.72, 1.01, 19.38], [0.91, 2.31, 31.73], [2.72, 3.61, 30.36], [0.91, 2.31, 28.98], [2.72, 3.61, 27.61], [0.91, 2.31, 26.24], [2.72, 3.61, 24.87], [0.91, 2.31, 23.49], [2.72, 3.61, 22.12], [0.91, 2.31, 20.75], [2.72, 3.61, 19.38], [0.91, 4.91, 31.73], [2.72, 6.21, 30.36], [0.91, 4.91, 28.98], [2.72, 6.21, 27.61], [0.91, 4.91, 26.24], [2.72, 6.21, 24.87], [0.91, 4.91, 23.49], [2.72, 6.21, 22.12], [0.91, 4.91, 20.75], [2.72, 6.21, 19.38], [0.91, 7.51, 31.73], [2.72, 8.81, 30.36], [0.91, 7.51, 28.98], [2.72, 8.81, 27.61], [0.91, 7.51, 26.24], [2.72, 8.81, 24.87], [0.91, 7.51, 23.49], [2.72, 8.81, 22.12], [0.91, 7.51, 20.75], [2.72, 8.81, 19.38], [0.91, 10.11, 31.73], [2.72, 11.41, 30.36], [0.91, 10.11, 28.98], [2.72, 11.41, 27.61], [0.91, 10.11, 26.24], [2.72, 11.41, 24.87], [0.91, 10.11, 23.49], [2.72, 11.41, 22.12], [0.91, 10.11, 20.75], [2.72, 11.41, 19.38]], "relaxed_positions_A": [[0.9, 1.91, 6.77], [2.72, 0.22, 6.67], [2.72, 3.55, 7.6], [0.9, 5.38, 7.83], [2.72, 1.16, 9.12], [0.91, 2.98, 9.15], [0.91, 6.21, 10.23], [2.72, 4.4, 10.28], [0.91, 2.11, 11.57], [2.72, 0.29, 11.65], [2.72, 3.54, 12.7], [0.91, 5.39, 12.83], [2.72, 1.15, 14.03], [0.91, 2.98, 14.11], [0.91, 6.23, 15.38], [2.72, 4.42, 15.24], [0.91, 1.99, 16.39], [2.72, 0.23, 16.47], [2.72, 3.25, 17.43], [0.91, 5.01, 17.85], [0.9, 8.41, 6.77], [2.72, 6.72, 6.67], [2.72, 10.05, 7.6], [0.9, 11.88, 7.83], [2.72, 7.66, 9.12], [0.91, 9.48, 9.15], [0.91, 12.71, 10.23], [2.72, 10.9, 10.28], [0.91, 8.61, 11.57], [2.72, 6.79, 11.65], [2.72, 10.04, 12.7], [0.91, 11.82, 12.73], [2.72, 7.61, 14.14], [0.91, 9.42, 14.16], [0.91, 12.67, 15.11], [2.72, 10.89, 15.22], [0.91, 8.66, 16.65], [2.72, 6.74, 16.92], [2.72, 10.19, 17.6], [0.91, 12.05, 17.78], [0.91, 12.72, 31.75], [2.72, 1.02, 30.38], [0.91, 12.72, 29.01], [2.72, 1.02, 27.64], [0.91, 12.72, 26.26], [2.72, 1.02, 24.89], [0.91, 12.76, 23.54], [2.72, 1.03, 22.11], [0.91, 12.86, 20.7], [2.72, 1.09, 18.69], [0.91, 2.32, 31.75], [2.72, 3.62, 30.38], [0.91, 2.32, 29.01], [2.72, 3.62, 27.64], [0.91, 2.32, 26.26], [2.72, 3.62, 24.89], [0.91, 2.3, 23.56], [2.72, 3.61, 22.23], [0.91, 2.23, 20.72], [2.72, 3.67, 19.62], [0.91, 4.92, 31.75], [2.72, 6.22, 30.38], [0.91, 4.92, 29.01], [2.72, 6.22, 27.64], [0.91, 4.92, 26.26], [2.72, 6.22, 24.89], [0.91, 4.91, 23.55], [2.72, 6.22, 22.14], [0.91, 5.01, 20.8], [2.72, 6.28, 19.33], [0.91, 7.52, 31.75], [2.72, 8.82, 30.38], [0.91, 7.52, 29.01], [2.72, 8.82, 27.64], [0.91, 7.52, 26.26], [2.72, 8.82, 24.89], [0.91, 7.51, 23.53], [2.72, 8.82, 22.17], [0.91, 7.56, 20.86], [2.72, 8.83, 19.44], [0.91, 10.12, 31.75], [2.72, 11.42, 30.38], [0.91, 10.12, 29.01], [2.72, 11.42, 27.64], [0.91, 10.12, 26.26], [2.72, 11.42, 24.89], [0.91, 10.13, 23.53], [2.72, 11.45, 22.21], [0.91, 10.09, 20.89], [2.72, 11.49, 19.58]], "largest_force_eV_per_A": 0.044}, "run_times": ["structure search with the learned potential PET-MAD and D3 (90 atoms): 138 s on 16 vCPUs (AMD EPYC).", "r²SCAN+rVV10 relaxation of a slab in our DFT code, 3 runs (40 to 90 atoms): 65 to 2,780 s each on 16 vCPUs (AMD EPYC, Intel Xeon).", "r²SCAN+rVV10 single point of a slab in our DFT code, 2 runs (90 atoms): 423 to 1,288 s each on 60 vCPUs (Intel Xeon).", "r²SCAN+rVV10 single point of a slab in our DFT code, 3 runs (40 to 50 atoms): 28 to 212 s each on 16 vCPUs (AMD EPYC, Intel Xeon).", "r²SCAN+rVV10 relaxation of a slab in our DFT code, 2 runs (50 atoms): 261 to 509 s each on 16 vCPUs (AMD EPYC, Intel Xeon)."]}